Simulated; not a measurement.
{"formula": "BaCaTi2N4", "space_group": "P4mm", "property": "effective masses", "method": {"name": "r²SCAN without spin–orbit coupling or phonons, as the bare bands' conductivity masses, averaged over each edge's carriers at 300 K", "program": "The DFT code and BoltzTraP2 26.3.1", "known_error": "In our tests against HSE06 with spin–orbit coupling, r²SCAN's mean masses were 8% off for the electrons of 12 semiconductors and 13% off for the holes of nine, which were mostly too light."}, "notes": ["A carrier's mass is the harmonic mean over directions.", "The distance to the next band is the least at one k-point, among the states within 0.1 eV of the edge.", "Values are capped at 50 mₑ. A heavier mass is only rough, and the interpolation's noise can make it far too light."], "structure": {"cell": {"a": 3.898, "c": 7.773}, "sites": [["Ba", "1a", 0, 0, 0], ["Ca", "1b", 0.5, 0.5, 0.3236], ["Ti", "1a", 0, 0, 0.5742], ["Ti", "1b", 0.5, 0.5, 0.744], ["N", "1a", 0, 0, 0.3398], ["N", "1b", 0.5, 0.5, 0.979], ["N", "2c", 0.5, 0, 0.6577]], "relaxed_in": "r²SCAN", "starting_structure": "a calculated one from the Open Quantum Materials Database"}, "values": {"electron_mass_mₑ": 0.33, "electron_masses_by_direction_mₑ": {"in the ab plane": 0.22, "along c": "over 50"}, "electron_density_of_states_mass_mₑ": 1.1, "effective_density_of_conduction_states_at_300_K_per_cm3": 2.8e+19, "conduction_bottom_at": "Γ", "distance_to_the_next_conduction_band_eV": 1.27, "hole_mass_mₑ": 1.0, "hole_masses_by_direction_mₑ": {"in the ab plane": 0.73, "along c": 6.1}, "hole_density_of_states_mass_mₑ": 3.4, "effective_density_of_valence_states_at_300_K_per_cm3": 1.6e+20, "valence_top_at": "M", "distance_to_the_next_valence_band_eV": 0.0}, "ground_state": {"method": "r²SCAN", "program": "dft", "energy_above_hull_meV_per_atom": 49, "magnetic_order": "none"}, "notes_on_the_results": {"notes": ["Electrons, whose edge lies at Γ: 0.22 mₑ in the ab plane and 4100 along c, with a harmonic mean of 0.33. Their density-of-states mass, with all bands and valleys, is 1.08 mₑ. At the edge's own wavevector, the next band lies 1.32 eV higher. Among the states within 0.1 eV of the edge, that vertical distance falls to about 1.27 eV.", "Two bands meet at the valence top, to within 5 meV.", "The remaining notes are on the crystal's structure and ground state.", "At its size, the gap in r²SCAN is typically 20 to 40% too narrow, by our tests, and can be under half the real one."]}, "run_times": {"this_property": ["r²SCAN single point with band energies, 4 runs (8 atoms, 64 k-points): from 13 s (bands at 56 k-points) to 26 s (bands at 206 k-points) on 4 vCPUs (AMD EPYC), summing to 78 s.", "r²SCAN single point with band energies, 2 runs (8 atoms, 64 k-points, bands at 320 k-points): 10 to 11 s each on 16 vCPUs (AMD EPYC).", "BoltzTraP2, band interpolation and Boltzmann transport (8 atoms, 3 bands, 717 irreducible k-points): 31 s on 4 vCPUs (AMD EPYC).", "Together these used 13 vCPU-minutes."]}}